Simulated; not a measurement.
{"formula": "Rb6H2I3Br", "space_group": "C2/m", "property": "relaxed structure and formation energy", "method": {"name": "r²SCAN+rVV10", "program": "dft"}, "notes": ["A learned potential took the relaxation's first steps, and DFT finished it. No distortion of lower symmetry was looked for, except any that an order of spins or orbitals brings, so the crystal may be unstable against one.", "The values with spin–orbit coupling rest on a further run, with no atom moved. All the others leave it out.", "The hull is built from a list of measured and predicted phases of these elements, in the same method. Most of those were relaxed by a learned potential and then loosely by DFT, which in a few left the potential's cell as it was.", "A label such as Rb1 counts that element's sites, in the structure's order.", "The formation energy is relative to bcc Rb, H₂ molecules, solid I₂ and solid Br₂.", "Our list of phases has no other structure of this formula, so none was compared.", "The gap in r²SCAN+rVV10 is typically 20 to 30% too narrow, by our tests."], "values": {"formation_energy_eV_per_atom": -1.241, "energy_above_hull_meV_per_atom": 38, "cohesive_energy_eV_per_atom": 2.53, "band_gap_eV": 4.03, "gap_is_direct": false, "least_direct_gap_eV": 4.05, "density_g_per_cm3": 3.38, "volume_Å3_per_atom": 39.95, "magnetic_order": "none", "formation_energy_with_spin_orbit_eV_per_atom": -1.233, "band_gap_with_spin_orbit_eV": 4.03, "least_direct_gap_with_spin_orbit_eV": 4.05, "dimensions_of_bonding": 3, "is_polar": false, "nearest_neighbours_Å": {"Rb–H": 3.17, "Rb–Br": 3.38, "Rb–I": 3.51}, "neighbours": {"Rb1": "2 H at 3.17 Å, 1 Br at 3.38 Å and 3 I (1 at 3.51 and 2 at 3.61 Å) [RbH₂BrI₃ octahedron, uneven bonds, angles 78 to 99°]", "Rb2": "2 H at 3.18 and 3.22 Å, 1 Br at 3.40 Å and 3 I (1 at 3.54 and 2 at 3.65 Å) [RbH₂BrI₃ octahedron, uneven bonds, angles 81 to 97°]", "H": "6 Rb (2 at 3.17, 2 at 3.18 and 2 at 3.22 Å)", "I1": "6 Rb (2 at 3.51 and 4 at 3.65 Å)", "I2": "6 Rb (2 at 3.54, 2 at 3.61 and 2 at 3.65 Å)", "Br": "6 Rb (2 at 3.38 and 4 at 3.40 Å)"}, "lowest_mixture_of_other_formulas": [{"formula": "RbI", "space_group": "Fm-3m", "share_of_atoms": 0.5, "formation_energy_eV_per_atom": -1.71, "structure_is_from": "the Materials Project"}, {"formula": "RbH", "space_group": "Fm-3m", "share_of_atoms": 0.333, "formation_energy_eV_per_atom": -0.279, "structure_is_from": "the Materials Project"}, {"formula": "RbBr", "space_group": "Pm-3m", "share_of_atoms": 0.167, "formation_energy_eV_per_atom": -1.985, "structure_is_from": "the Materials Project"}], "energy_above_that_mixture_meV_per_atom": 38}, "structure": {"cell": {"a": 8.349, "b": 14.417, "c": 8.442, "beta": 109.37}, "sites": [["Rb", "4i", 0.2163, 0, 0.2072], ["Rb", "8j", 0.2465, 0.3236, 0.2156], ["H", "4g", 0, 0.1675, 0], ["I", "2c", 0, 0, 0.5], ["I", "4h", 0, 0.3415, 0.5], ["Br", "2b", 0, 0.5, 0]], "relaxed_in": "r²SCAN+rVV10", "before_relaxation": {"source": "a calculated one from the Alexandria database", "space_group": "C2/m", "cell": {"a": 8.511, "b": 14.714, "c": 8.643, "beta": 109.25}, "sites": [["Rb", "4i", 0.2202, 0, 0.2128], ["Rb", "8j", 0.2474, 0.3244, 0.2176], ["H", "4g", 0, 0.1672, 0], ["I", "2c", 0, 0, 0.5], ["I", "4h", 0, 0.3391, 0.5], ["Br", "2b", 0, 0.5, 0]]}}, "notes_on_the_results": {"notes": ["The RbBr in the mixture lies 3 meV per atom below its usual form, which is in space group Fm-3m (COD 9009737).", "No moments survive from a start with parallel spins.", "The band gap is indirect, from Γ to a point near k = (0.62, 0.03, −0.04). The least direct gap lies at the zone-boundary point k = (0, 0, 0.5). Here k is in the reciprocal axes of the conventional cell."], "on_the_method": {"known_error": "On compounds with a large volume per atom in our tests, it missed measured formation enthalpies by 0.06 eV per atom and volumes by 1.7% on average. Its competing phases and elements may have used any of our builds. Put on one zero, their energies agreed within 0.13 meV per atom in nine of ten, but about one magnetic run in fifty ended in another state."}}, "run_times": {"relaxation_and_ground_state": ["The learned potential PET-MAD, first guess at the structure, which DFT may not use (12 atoms): 17 s on 4 vCPUs (AMD EPYC).", "r²SCAN+rVV10 single point, 2 runs (12 atoms): 16 s (16 k-points) and 26 s (3×3×3 k-mesh, spin-polarised) on 4 vCPUs (Intel Xeon).", "r²SCAN+rVV10 relaxation, 2 runs (12 atoms): 12 s (84 k-points, 2 steps) and 25 s (3×3×3 k-mesh, 6 steps) on 16 vCPUs (Intel Xeon).", "r²SCAN+rVV10 single point with band energies, 3 runs (12 atoms, 3×3×3 k-mesh): from 9 s (bands at 17 k-points) to 16 s (bands at 76 k-points) on 16 vCPUs, summing to 35 s.", "r²SCAN+rVV10+SOC single point with band energies (12 atoms, 16 k-points, bands at 11 k-points): 11 s on 16 vCPUs (Intel Xeon).", "Together these used 26 vCPU-minutes."]}}